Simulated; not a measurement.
{"material": "perovskite BaZrO₃ with 1 In for Zr and 1 interstitial H in 8 formula units, in the lowest arrangement found, stress-free", "wanted": "its permittivity, soft modes and gap, as a capacitor's dielectric", "series": ["perovskite BaMO₃ with 1 In for M and 1 interstitial H in 8 formula units, in the lowest arrangement found, stress-free: M changes", "perovskite BaZrO₃ with 1 M for Zr and 1 interstitial H in 8 formula units, in the lowest arrangement found, stress-free: M changes", "perovskite BaZrO₃ with 1 In for Zr in 8 formula units, made neutral, in the lowest arrangement found, stress-free: what makes it neutral changes", "perovskite AZrO₃ with 1 In for Zr and 1 interstitial H in 8 formula units, in the lowest arrangement found, stress-free: A changes"], "method": "Plane-wave PAW DFT in VASP 6.6.1 (a patched build, r10), at 0 K and without spin, in a neutral periodic cell, Ba₈Zr₇InHO₂₄. It has a cutoff of 600 eV, mostly the GW potentials, a correction for Pulay stress, and 8 k-points, moved a quarter of a step off Γ. The learned potential PET-MAD relaxed all 4 distinct arrangements of the added and missing atoms. It then searched for distortions from 37 shaken starts, and PBEsol relaxed its lowest 3 minima and went on from the lowest. Each functional relaxed the atoms and the lattice itself, and went on downhill wherever a vibration at Γ was unstable, alone or with a strain, whose stiffness was taken from the learned potential. So only distortions with this cell's period were tried. Force constants are by central differences: along all 120 directions in PBEsol, and along the soft and polar ones (24 in r²SCAN+rVV10 and 23 in the LDA) in the others, with PBEsol's between the rest. Optical permittivities and Born charges are by perturbation theory, which VASP doesn't have for meta-GGAs. So each permittivity that is labelled r²SCAN+rVV10 has that functional's structure and forces, but PBEsol's optical part and Born charges on that structure. For fields of 1 MV/cm, the atoms are relaxed at fixed strain under the field's forces on their zero-field Born charges, with the symmetry that the field leaves. Gaps are on a finer mesh through Γ. A hybrid's is for the r²SCAN+rVV10 structure, as PBEsol's gap there plus the hybrid's change from it on a coarse mesh. The dielectric-dependent hybrid is PBE0 with its share of exact exchange set to 1 over PBEsol's mean optical permittivity there.", "definitions": "Permittivities are relative and at fixed strain, for one domain with classical ions at 0 K, and have no part from moving walls, hopping defects or carriers. a, b and c are the conventional axes of the ideal perovskite structure, as this cell deforms them. Where it shears them, values along a, b and c are along the three perpendicular directions that lie nearest to them. A mean is a third of the trace. A numerical range is for every force constant being 0.1 eV/Å² stiffer or softer, and a permittivity is given as over a value where a direction that carries a dipole is too flat to resolve. The permittivity between two fields is the change in electric displacement over the change in field, each applied to the relaxed cell. An axis's soft mode is the lowest transverse vibration that gives at least a tenth of the ions' permittivity along it, or else the one that gives most. Where several give about a tenth, a slight change in the forces can change which that is. A negative frequency is an imaginary one. A polar distortion is one that allows a polarisation which the ions on their ideal sites wouldn't, and may be only a dopant's off-centring. Shifts are from the nearest ideal sites, less the anions' mean shift. Their polarisation has no part from the electrons, and includes that of the atoms that move around a dopant or vacancy, which isn't ferroelectricity. Space groups hold within 0.012 Å, and coordinations are Hoppe's effective ones. A cell's framework is the bonds of the cations on Zr's sites, up to 1.3 times each one's mean length. The cell counts as its phase while it keeps most of the ideal framework's bonds, gains few others, and keeps roughly its shape, so it may be tilted, distorted, or rebuilt around a dopant.", "known_errors": ["Against measurements, where the first method is judged by marks that were set beforehand. In these checks alone, a cell with any polar distortion counts as having a 1/ε of 0, since none of the measured crystals is ferroelectric.", "1/ε of zirconates, hafnates, scandates and like perovskites at room temperature, in r²SCAN+rVV10, PBEsol and the LDA: 22 values are off by a mean 10%, 13% and 11%, or with signs −2.5%, −8% and −2.3% (mark 20%). That passes.", "1/ε between undoped oxides or their axes, in r²SCAN+rVV10, PBEsol and the LDA: 20 changes are off by 23%, 24% and 26% of their mean size (mark 50%); the sign is right in 20, 20 and 20 of 20 (mark 80%). That passes. Scored again afterwards, with each polar cell's own permittivity: 20 changes are off by 24%, 26% and 26% of their mean size; the sign is right in 20, 19 and 20 of 20.", "1/ε with doping or alloying, in rutile, perovskites and MgO, where Al in rutile has only a sign, in r²SCAN+rVV10, PBEsol and the LDA: 7 changes are off by 132%, 122% and 136% of their mean size (mark 50%); the sign is right in 8, 5 and 7 of 10 (mark 80%). That misses. Scored again afterwards, with each polar cell's own permittivity: 7 changes are off by 62%, 72% and 63% of their mean size; the sign is right in 8, 6 and 7 of 10.", "The permittivity in a field has no check against measurements for such oxides.", "Undoped oxides' soft modes at room temperature, in r²SCAN+rVV10, PBEsol and the LDA: 11 values are off by a mean 17%, 27% and 15%, or with signs −14%, −27% and −9% (mark 15%). That misses.", "Undoped oxides' lattice constants at room temperature, in r²SCAN+rVV10, PBEsol and the LDA: 12 values are off by a mean 0.2%, 0.3% and 1.2%, or with signs −0.2%, −0.3% and −1.2% (mark 0.5%). That passes.", "Undoped oxides' optical permittivity, which for the first method is PBEsol's on its structure, in r²SCAN+rVV10, PBEsol and the LDA: 7 values are off by a mean 15%, 16% and 15%, or with signs 15%, 16% and 15% (mark 10%). That misses.", "Undoped oxides' gaps, mostly optical ones, in HSE06, the dielectric-dependent hybrid, r²SCAN+rVV10, PBEsol and the LDA: 18 values are off by a mean 8%, 6%, 29%, 42% and 40%, or with signs −2.6%, 3.0%, −29%, −42% and −40% (mark 10%); 11 changes are off by 38%, 20%, 38%, 48% and 43% of their mean size (mark 50%); the sign is right in 10, 11, 10, 9 and 10 of 11 (mark 80%). That passes.", "A ferroelectric cell's permittivity is that of one frozen domain. So a dopant or strain that makes it more polar can lower it here, and yet raise it at room temperature, by bringing the Curie point nearer. No such permittivity has a check against measurements.", "A finer k-mesh moved a soft mode's force constant by up to 0.1 eV/Å² in rutile, anatase and SrTiO₃, which is about 3% of a permittivity of 100, and 30% of one of 1,000. Equivalent axes can differ by as much. Four cases were repeated whole on finer meshes, which moved their gaps by under 1%.", "In the first 63 repeats in Quantum ESPRESSO, with other potentials, PBEsol's 1/ε differed by a median 3%. Soft crystals differed more: KTaO₃'s permittivity was about 330 here and 2,500 there, and BaO's 109 and 75.", "A doped cell is one arrangement, and not an average over them. So the arrangement, and the cell's shape, can decide the sign of a change, and of a trend with the share.", "The learned potential slightly favours polar forms. Of the first 135 cells that were searched again from another seed, two ended lower, by 1 and 4 meV per formula unit. "], "static_permittivity_along_a_b_c": {"r²SCAN+rVV10": [46.0, 37.8, 37.3], "PBEsol": [54.6, 41.8, 43.0], "LDA": [47.0, 36.7, 38.8]}, "mean_static_permittivity": {"r²SCAN+rVV10": 40.4, "PBEsol": 46.5, "LDA": 40.9}, "optical_permittivity_along_a_b_c": {"PBEsol on the r²SCAN+rVV10 structure": [4.78, 4.87, 4.83], "PBEsol": [4.78, 4.89, 4.83], "LDA": [4.77, 4.88, 4.81]}, "along a (the most polarisable axis in PBEsol)": {"static_permittivity's_numerical_range": {"r²SCAN+rVV10": [44.3, 47.8], "PBEsol": [52.2, 57.4], "LDA": [45.3, 49.0]}, "permittivity_between_fields_of_±1_MV_per_cm": {"r²SCAN+rVV10": 45.7, "PBEsol": 54.1, "LDA": 46.6}, "polarisation_gained_in_each_field_uC_per_cm2": {"r²SCAN+rVV10": [3.94, 3.97], "PBEsol": [4.71, 4.71], "LDA": [4.04, 4.03]}, "energy_stored_in_each_field_J_per_cm3": {"r²SCAN+rVV10": [1.95, 1.98], "PBEsol": [2.34, 2.33], "LDA": [2.02, 2.0]}}, "soft_mode_along_a_b_c_per_cm": {"r²SCAN+rVV10": [97, 125, 116], "PBEsol": [102, 127, 109], "LDA": [107, 132, 114]}, "its_share_of_the_ions'_permittivity": {"r²SCAN+rVV10": [0.13, 0.12, 0.3], "PBEsol": [0.27, 0.15, 0.32], "LDA": [0.25, 0.14, 0.24]}, "the_cell's_lowest_and_highest_optical_vibration_per_cm": {"PBEsol": [33, 3212]}, "gap_eV": {"r²SCAN+rVV10": 3.69, "PBEsol": 3.21, "LDA": 3.21, "HSE06": 4.71, "dielectric-dependent hybrid": 5.07}, "dielectric-dependent_hybrid's_share_of_exact_exchange": 0.207, "space_group": {"r²SCAN+rVV10": "Pm, whose arrangement is itself polar", "PBEsol": "Pm, whose arrangement is itself polar", "LDA": "Pm, whose arrangement is itself polar"}, "a_b_c_A": {"r²SCAN+rVV10": [4.214, 4.215, 4.181], "PBEsol": [4.196, 4.207, 4.162], "LDA": [4.159, 4.178, 4.127]}, "angles_deg": {"r²SCAN+rVV10": [90.0, 90.2, 90.0], "PBEsol": [90.0, 90.4, 90.0], "LDA": [90.0, 90.4, 90.0]}, "volume_per_formula_unit_A3": {"r²SCAN+rVV10": 74.25, "PBEsol": 73.46, "LDA": 71.71}, "mean_polar_shift_of_Zr_along_a_b_c_A": {"r²SCAN+rVV10": [0.023, 0.0, 0.005], "PBEsol": [0.023, 0.0, 0.005], "LDA": [0.022, 0.0, 0.005]}, "polarisation_of_the_ions'_shifts_by_formal_charges_uC_per_cm2": {"r²SCAN+rVV10": 1.4, "PBEsol": 1.3, "LDA": 1.1}, "mean_angle_at_the_anions_that_join_octahedra_deg": {"r²SCAN+rVV10": 172.7, "PBEsol": 170.5, "LDA": 169.8}, "what_explains_them_in_r²SCAN+rVV10": {"by_element": {"Ba": {"mean_bond_A": 2.946, "shortest_bond_A": 2.794, "coordination": 11.4, "largest_shift_A": 0.11, "mean_PBEsol_born_charge_along_a_b_c_e": [2.75, 2.76, 2.72]}, "Zr": {"mean_bond_A": 2.1, "shortest_bond_A": 1.963, "coordination": 6.0, "largest_shift_A": 0.11, "mean_PBEsol_born_charge_along_a_b_c_e": [5.83, 5.99, 5.98]}, "In": {"mean_bond_A": 2.145, "shortest_bond_A": 2.079, "coordination": 5.9, "largest_shift_A": 0.11, "mean_PBEsol_born_charge_along_a_b_c_e": [3.47, 3.91, 3.81]}, "O": {"largest_shift_A": 0.38, "mean_PBEsol_born_charge_along_a_b_c_e": [-2.79, -2.85, -2.84]}, "H": {"mean_bond_A": 0.973, "shortest_bond_A": 0.973, "coordination": 1.0, "largest_shift_A": 0.28, "mean_PBEsol_born_charge_along_a_b_c_e": [0.76, 0.36, 0.61]}}, "framework's_bonds": {"ideal": 48, "lost": 0, "new": 0}, "valence_edge": {"over_the_mean_potential_at_the_oxygen_cores_eV": 121.89, "elements'_shares": {"O": 0.88, "In": 0.09}}, "conduction_edge": {"over_the_mean_potential_at_the_oxygen_cores_eV": 125.59, "elements'_shares": {"Zr": 0.9, "Ba": 0.06}}}, "changes": {"from": "perovskite BaZrO₃, stress-free", "1000 over the mean static permittivity": {"r²SCAN+rVV10": 4.2, "PBEsol": 3.5, "LDA": 4.0, "methods_agree_on_the_sign": "yes"}, "the permittivity between fields of ±1 MV/cm along the most polarisable axis": {"r²SCAN+rVV10": -2.7, "PBEsol": -2.1, "LDA": -3.2, "methods_agree_on_the_sign": "yes"}, "the gap, in eV": {"r²SCAN+rVV10": -0.05, "PBEsol": -0.04, "LDA": -0.07, "HSE06": -0.04, "dielectric-dependent hybrid": 0.0, "methods_agree_on_the_sign": "too close to tell"}}, "r²SCAN+rVV10_structure": {"cell_A": [[8.427, 0.0, -0.017], [0.0, 8.43, 0.0], [-0.017, 0.0, 8.361]], "fractional_positions": {"Ba": "0.0043 0.9995 0.0010; 0.0044 0.9958 0.4996; 0.0043 0.5005 0.0010; 0.0044 0.5042 0.4996; 0.4976 0.9988 0.9976; 0.4998 0.9878 0.4939; 0.4976 0.5012 0.9976; 0.4998 0.5122 0.4939", "Zr": "0.2531 0.2500 0.2535; 0.2501 0.7500 0.2481; 0.2503 0.7500 0.7500; 0.7488 0.2500 0.2521; 0.7632 0.2500 0.7488; 0.7521 0.7500 0.2472; 0.7510 0.7500 0.7497", "In": "0.2373 0.2500 0.7534", "O": "0.2237 0.2500 0.0075; 0.9996 0.2500 0.2800; 0.2503 0.9991 0.2520; 0.2948 0.2500 0.5001; 0.9935 0.2500 0.7140; 0.2486 0.9954 0.7522; 0.2649 0.7500 0.0009; 0.0008 0.7500 0.2344; 0.2503 0.5009 0.2520; 0.2379 0.7500 0.4983; 0.9990 0.7500 0.7630; 0.2486 0.5046 0.7522; 0.7699 0.2500 0.9979; 0.5014 0.2500 0.2201; 0.7510 0.0000 0.2498; 0.7115 0.2500 0.5012; 0.5009 0.2500 0.7665; 0.7490 0.0007 0.7495; 0.7355 0.7500 0.9991; 0.5009 0.7500 0.2610; 0.7510 0.5000 0.2498; 0.7638 0.7500 0.4984; 0.5012 0.7500 0.7352; 0.7490 0.4993 0.7495", "H": "0.4848 0.2500 0.6512"}}, "run_times": ["a search with the learned potential PET-MAD (41 atoms): 256 s on 16 vCPUs (Intel Xeon).", "PBEsol relaxation in VASP, 4 runs (41 atoms): 362 to 812 s each on 32 vCPUs (AMD EPYC, Intel Xeon).", "PBEsol forces on displaced atoms in VASP, 10 runs (41 atoms): 1,160 to 2,715 s each on 32 vCPUs (AMD EPYC, Intel Xeon).", "r²SCAN+rVV10 relaxation in VASP, 2 runs (41 atoms): 1,539 to 2,086 s each on 32 vCPUs (AMD EPYC).", "PBEsol permittivity and Born charges by perturbation theory in VASP, 2 runs (41 atoms): 3,027 to 3,241 s each on 32 vCPUs (AMD EPYC, Intel Xeon).", "r²SCAN+rVV10 forces on displaced atoms in VASP, 6 runs (41 atoms): 1,025 to 2,037 s each on 32 vCPUs (AMD EPYC, Intel Xeon).", "r²SCAN+rVV10 relaxation under constant forces in VASP, 2 runs (41 atoms): 1,926 to 1,976 s each on 32 vCPUs (AMD EPYC, Intel Xeon).", "r²SCAN+rVV10 levels on a fine mesh in VASP (41 atoms): 1,311 s on 32 vCPUs (Intel Xeon).", "PBEsol relaxation under constant forces in VASP, 2 runs (41 atoms): 276 to 277 s each on 32 vCPUs (Intel Xeon).", "PBEsol levels on a fine mesh in VASP, 2 runs (41 atoms): 540 to 627 s each on 32 vCPUs (AMD EPYC, Intel Xeon).", "LDA relaxation in VASP (41 atoms): 419 s on 32 vCPUs (Intel Xeon).", "LDA forces on displaced atoms in VASP, 3 runs (41 atoms): 652 to 1,865 s each on 32 vCPUs (AMD EPYC).", "LDA permittivity and Born charges by perturbation theory in VASP (41 atoms): 2,938 s on 32 vCPUs (AMD EPYC).", "LDA relaxation under constant forces in VASP, 2 runs (41 atoms): 422 to 424 s each on 32 vCPUs (AMD EPYC).", "LDA levels on a fine mesh in VASP (41 atoms): 1,417 s on 32 vCPUs (AMD EPYC).", "HSE06 single point in VASP (41 atoms): 1,047 s on 32 vCPUs (AMD EPYC).", "dielectric-dependent hybrid single point in VASP (41 atoms): 1,169 s on 32 vCPUs (AMD EPYC)."]}